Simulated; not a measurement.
{"formula": "Sc3AlO", "space_group": "Pm-3m", "property": "relaxed structure and formation energy", "method": {"name": "r²SCAN", "program": "dft", "known_error": "On compounds other than oxides and halides in our tests, it missed measured formation enthalpies by 0.06 eV per atom and volumes by 1.6% on average. Its competing phases and elements may have used one too. Put on one zero, their energies agreed within 0.13 meV per atom in nine of ten, but about one magnetic run in fifty ended in another state."}, "notes": ["A learned potential took the relaxation's first steps, and DFT finished it. No distortion of lower symmetry was looked for, except any that an order of spins or orbitals brings, so the crystal may be unstable against one.", "The hull is built from a list of measured and predicted phases of these elements, in the same method. Most of those were relaxed by a learned potential and then loosely by DFT, which in a few left the potential's cell as it was.", "In our tests the cohesive energies of 22 transition metals missed by 0.4 eV per atom on average, and a compound carries its elements' errors in proportion.", "The states at the Fermi level are averaged over about 0.1 eV.", "The formation energy is relative to hcp Sc (ferromagnetic in r²SCAN, unlike the real metal; the moments lower it by about 40 meV per atom), fcc Al and O₂ molecules.", "Our list of phases has no other structure of this formula, so none was compared."], "values": {"formation_energy_eV_per_atom": -1.565, "energy_above_hull_meV_per_atom": 0, "cohesive_energy_eV_per_atom": 5.27, "band_gap_eV": 0.0, "states_at_fermi_level_per_eV_per_atom": 0.64, "unenhanced_sommerfeld_coefficient_mJ_per_K2_per_mol_of_atoms": 1.52, "density_g_per_cm3": 3.54, "volume_Å3_per_atom": 16.7, "magnetic_order": "none", "dimensions_of_bonding": 3, "is_polar": false, "nearest_neighbours_Å": {"Sc–O": 2.19, "Sc–Al": 3.09}, "neighbours": {"Sc": "2 O at 2.19 Å (180° apart), 8 Sc at 3.09 Å and 4 Al at 3.09 Å", "Al": "12 Sc at 3.09 Å [cuboctahedron]", "O": "6 Sc at 2.19 Å [OSc₆ octahedron]"}, "lowest_mixture_of_other_formulas": [{"formula": "Sc9Al3O2", "space_group": "P-3m1", "share_of_atoms": 0.8, "formation_energy_eV_per_atom": -1.184, "structure_is_from": "Alexandria"}, {"formula": "Sc2O3", "space_group": "Ia-3", "share_of_atoms": 0.143, "formation_energy_eV_per_atom": -3.857, "structure_is_from": "the Materials Project"}, {"formula": "ScAl", "space_group": "Pbam", "share_of_atoms": 0.057, "formation_energy_eV_per_atom": -0.479, "structure_is_from": "OQMD"}], "energy_above_that_mixture_meV_per_atom": -39}, "structure": {"cell": {"a": 4.371}, "sites": [["Sc", "3c", 0, 0.5, 0.5], ["Al", "1a", 0, 0, 0], ["O", "1b", 0.5, 0.5, 0.5]], "relaxed_in": "r²SCAN", "before_relaxation": {"source": "a calculated one, made by putting other elements into a structure from the Materials Project or the Crystallography Open Database and relaxing it with the learned potential PET-OMat", "space_group": "Pm-3m", "cell": {"a": 4.389}, "sites": [["Sc", "3c", 0, 0.5, 0.5], ["Al", "1a", 0, 0, 0], ["O", "1b", 0.5, 0.5, 0.5]]}}, "notes_on_the_results": {"notes": ["The relaxed crystal is itself among the listed phases, one from OQMD.", "No lower state came from starting with parallel or opposed spins."]}, "run_times": {"relaxation_and_ground_state": ["r²SCAN single point, 11 runs: from 4 s (5 atoms, 11×11×11 k-mesh) to 14 s (10 atoms, 216 k-points, spin-polarised, light settings) on 4 vCPUs (AMD EPYC), summing to 82 s.", "r²SCAN relaxation (5 atoms, 500 k-points, 2 steps): 6 s on 4 vCPUs (AMD EPYC).", "r²SCAN single point with band energies (5 atoms, 9×9×9 k-mesh, bands at 118 k-points): 8 s on 4 vCPUs (AMD EPYC).", "Together these used 6.4 vCPU-minutes."]}}